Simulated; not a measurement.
{"formula": "Mg2AgZn", "space_group": "Pmmm", "property": "plasma frequency and Fermi velocity", "method": {"name": "r²SCAN", "program": "The DFT code and BoltzTraP2 26.3.1", "known_error": "In our tests on 28 metals, its plasma frequencies missed the measured ones by 13% in the median and were mostly too high, most of all in the magnets Fe and FeSn, at 1.7 and 2.6 times the measured."}, "notes": ["BoltzTraP2 interpolated the bands from 1160 irreducible k-points. The sums over the Fermi surface are at 300 K, without spin–orbit coupling. The plasma frequency is Drude's, unscreened. All electrons are taken to have one mean free path λ, which isn't calculated. Correlations that make electrons heavier are left out."], "structure": {"cell": {"a": 3.263, "b": 3.294, "c": 6.577}, "sites": [["Mg", "2q", 0, 0, 0.2521], ["Ag", "1f", 0.5, 0.5, 0], ["Zn", "1h", 0.5, 0.5, 0.5]], "relaxed_in": "r²SCAN", "starting_structure": "a calculated one from the Alexandria database"}, "values": {"plasma_frequency_eV": 7.78, "rms_fermi_velocity_1e5_m_per_s": 12.2, "resistivity_times_mean_free_path_1e-16_ohm_m2": 10.3, "lowest_plasma_frequency_eV": 7.72, "highest_plasma_frequency_eV": 7.85, "resistivity_times_mean_free_path_along_best_axis_1e-16_ohm_m2": 10.1, "resistivity_times_mean_free_path_along_worst_axis_1e-16_ohm_m2": 10.5}, "ground_state": {"method": "r²SCAN", "program": "dft", "energy_above_hull_meV_per_atom": 31, "magnetic_order": "none"}, "notes_on_the_results": {"notes": ["The plasma frequency is 7.85 eV along b, 7.78 along a and 7.72 along c, with a root mean square of 7.78. On their own k-mesh, these sums have 0.28 states per eV and atom at the Fermi level.", "The resistivity times λ is 10.1 × 10⁻¹⁶ Ω m² along b, 10.4 along a and 10.5 along c, with a harmonic mean of 10.3.", "The remaining notes are on the crystal's structure and ground state.", "The crystal's structure is within 0.1 Å of space group P4/mmm."]}, "run_times": {"this_property": ["r²SCAN single point with band energies, 4 runs (4 atoms, 600 k-points): from 9 s (bands at 183 k-points) to 11 s (bands at 452 k-points) on 4 vCPUs (AMD EPYC), summing to 40 s.", "r²SCAN single point with band energies (4 atoms, 600 k-points, bands at 1,160 k-points): 9 s on 16 vCPUs (AMD EPYC).", "BoltzTraP2, band interpolation and Boltzmann transport, 3 runs (4 atoms, 3 bands): from 10 s (183 irreducible k-points) to 21 s (1,160 irreducible k-points) on 4 vCPUs (AMD EPYC), summing to 41 s.", "Together these used 7.8 vCPU-minutes."]}}